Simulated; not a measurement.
{"formula": "CaMgAu2Al2", "space_group": "P-3m1", "property": "Mössbauer parameters", "of": {"nucleus": "197Au"}, "method": {"name": "r²SCAN", "program": "dft", "known_error": "Those of linear gold(I) were 11 to 38% too small, and those of square-planar gold(III) up to 1.9 mm/s off, most of all where the measured one is near zero."}, "notes": ["Spin–orbit coupling is left out, which can move the gradients at and beside Au. In our tests it moved some heavy elements' by next to nothing, and Bi's in Bi₂Se₃ by over half.", "The line was fitted to shifts from −1.47 to +2.45 mm/s, so one outside that range may be further off."], "structure": {"cell": {"a": 4.434, "c": 7.136}, "sites": [["Ca", "1a", 0, 0, 0], ["Mg", "1b", 0, 0, 0.5], ["Au", "2d", "1/3", "2/3", 0.2967], ["Al", "2d", "1/3", "2/3", 0.6974]], "relaxed_in": "r²SCAN", "starting_structure": "a calculated one from the Alexandria database"}, "values": {"sites": {"Au": {"isomer_shift_mm_per_s": null, "quadrupole_splitting_mm_per_s": 1.92, "Vzz_1e21_V_per_m2": 18.1, "asymmetry": 0, "Vzz_axis": "along c (towards a neighbouring Al)"}}}, "ground_state": {"method": "r²SCAN", "program": "dft", "energy_above_hull_meV_per_atom": 19, "magnetic_order": "none"}, "notes_on_the_results": {"notes": ["The parameters are for atoms at rest. Velocities are for the γ ray of 77.3 keV. The splitting has the sign of eQVzz, for the ground level's tabulated quadrupole moment Q of +547 mb (Stone, IAEA, INDC(NDS)-0833, 2021).", "At Au the isomer shift comes out as +5.59 mm/s.", "By Löwdin's projections in the DFT code, Au's d orbitals hold 9.62 electrons, and dxy + dx²−y² − (dxz + dyz)/2 − dz² is −0.05, with z along the axis of Vzz. These counts move charge from anions to cations, so they compare only between sites with like neighbours, and to about 0.03 electron. A positive imbalance makes Vzz more positive, but uneven p orbitals, which aren't counted, often outweigh it.", "The isomer shift is against a source in Pt, from the density at the nucleus by a straight line that is fitted to the measured shifts of 12 sites. It misses those by nearly a fifth of their range, so the shift isn't given as a value."]}, "run_times": {"this_property": ["r²SCAN single point with electric field gradients (6 atoms, 3,600 k-points): 83 s on 4 vCPUs (Intel Xeon).", "r²SCAN single point with electric field gradients on a coarser k-mesh as a check (6 atoms, 1,764 k-points): 20 s on 4 vCPUs (Intel Xeon).", "r²SCAN single point (6 atoms, 847 k-points): 16 s on 4 vCPUs (AMD EPYC).", "Together these used 7.9 vCPU-minutes."]}}